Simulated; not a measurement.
{"formula": "LiBiCoF6", "space_group": "P-31c", "property": "magnetic ordering temperature, exchange couplings and magnons", "method": {"name": "r²SCAN+U (U = 2.3 eV on Co) fit to collinear orders' energies, with a classical Monte Carlo", "program": "The DFT code and UppASD 6.0.2", "known_error": "On oxides and fluorides with a U it was mostly too low, and came within a quarter of the measured ordering temperature for 7 of 9 in our first test but only 1 of 11 in a second, where it gave 0.1 to 2 times the measured one, and it was far too high for a ferromagnetic iodide."}, "notes": ["The couplings are from the energies of collinear orders, with the relaxed crystal held. 10 runs were made, in cells of up to 36 atoms. The k-meshes have 24 to 48 points.", "The magnons are from linear spin-wave theory without anisotropy.", "The Curie–Weiss temperature is much rougher than an ordering temperature, and can have the wrong sign where couplings compete.", "A coupling's neighbours are the number of such pairs that an atom of its first site has, on average.", "With the same couplings, quantum spins S would have mean-field and Curie–Weiss temperatures (S + 1)/S times as large as these classical ones.", "With a U the couplings and magnons may still be too strong. Classical spins order too low, which can hide that in the temperature.", "The values leave out spin–orbit coupling.", "The remaining notes are on the crystal's structure and ground state.", "In our tests on five chlorides and bromides, the gap in r²SCAN with a U was up to 1.5 eV too narrow. We have tested no fluoride, whose gap may be several eV too narrow.", "With spin–orbit coupling a gap in r²SCAN+U is usually too narrow, so it needn't be nearer the real one than the gap without.", "r²SCAN+U can choose the wrong magnetic order, or give one to a crystal that really has none."], "caution": "The crystal's structure or ground state is in some doubt; see the notes after the results.", "structure": {"cell": {"a": 5.22, "c": 9.877}, "sites": [["Li", "2c", "1/3", "2/3", 0.25], ["Bi", "2b", 0, 0, 0], ["Co", "2d", "2/3", "1/3", 0.25], ["F", "12i", -0.0025, 0.3506, 0.6374]], "relaxed_in": "r²SCAN+U (U = 2.3 eV on Co)", "starting_structure": "a calculated one from the Alexandria database"}, "values": {"neel_temperature_K": 1.6, "mean_field_temperature_K": 2.2, "curie_weiss_temperature_K": -2.4, "model_keeps_the_order": true, "magnon_bandwidth_meV": 0.48, "fastest_magnon_speed_km_per_s": 0.27, "slowest_magnon_speed_km_per_s": 0.21, "mean_spins_with_what_they_induce_μB": {"Co": 3.0}, "chief_couplings": [{"pair": "Co–Co", "distance_Å": 5.22, "neighbours": 6, "spins": "67% opposed", "J_meV": -0.05}, {"pair": "Co–Co", "distance_Å": 5.79, "neighbours": 6, "spins": "33% opposed", "J_meV": 0.02}, {"pair": "Co–Co", "distance_Å": 7.79, "neighbours": 6, "spins": "opposed", "J_meV": -0.07}]}, "ground_state": {"method": "r²SCAN+U", "program": "dft", "energy_above_hull_meV_per_atom": 28, "magnetic_order": "antiferromagnetic"}, "notes_on_the_results": {"notes": ["They are fitted to E = −Σ J e·e over pairs of unit vectors, so a positive J favours parallel spins. There are 3 couplings, out to 7.8 Å, which take in those of longer bonds. The fit misses the energies by 0.00 meV per spin, where those energies span 0.60 meV per spin.", "All of one atom's couplings add up to: Co +0.57 meV. In such a sum each counts as positive where it favours this order. In the model, parallel spins lie 0.60 meV per spin above this order, with the structure held.", "In the model this order is stable against every small turn, so no spiral, canting or other order lies lower.", "The remaining notes are on the crystal's structure and ground state.", "The ground state's band edges weren't searched for again with spin–orbit coupling, so its gap with that may be too wide."]}, "run_times": {"this_property": ["r²SCAN+U single point, 8 runs (36 atoms, spin-polarised): from 9 s (24 k-points) to 16 s (48 k-points) on 16 vCPUs (Intel Xeon), summing to 1.8 min.", "r²SCAN+U single point, 2 runs (18 atoms, 48 k-points, spin-polarised): 11 to 17 s each on 4 vCPUs (Intel Xeon).", "UppASD, classical Heisenberg Monte Carlo temperature scan with the model's ground state and spin waves (4 spins and 36 couplings per cell, supercells of some thousands of spins): 16 s on 16 vCPUs (AMD EPYC).", "Together these used 35 vCPU-minutes."]}}